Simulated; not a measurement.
{"formula": "CaNb2O(P4O13)(P2O7)", "space_group": "C2/m", "property": "surface energy and band edges", "of": {"face": "(1 1 -1)", "termination": "half a plane of O, with Ca at 0.63 Å beneath it as cut"}, "method": {"name": "r²SCAN on a slab, with HSE06 for the band edges that are marked so", "program": "dft", "known_error": "In our tests on ten faces, ionisation energies were on average 0.4 eV off in HSE06 and 0.8 in r²SCAN, and up to 1.1 and 1.7 too low (MgO), and seven faces' affinities 0.3 and 0.4 eV off on average, and up to 0.9 and 1.2; the surface energy is untested."}, "notes": ["The cut parts groups that share a corner in the crystal, and leaves the bridging O on only one of them. Such a face may bond again in a way that wasn't found, and lie much lower.", "The band edges are the crystal's own, and leave out the face's states in the gap.", "The cut leaves half of one plane on each side, and a face that ends in a whole plane can have very different values.", "The cut breaks 4.9 Ca–O (2.28 to 2.42 Å), 1.6 Nb–O (1.98 Å) and 1.6 P–O (1.60 Å) bonds per nm², for the two new faces together.", "The slab is bare and stoichiometric. A learned potential (PET-OMat) chose its cut and starting positions, from which r²SCAN relaxed it, with its middle held. A reconstruction may have been missed.", "The remaining notes are on the crystal's structure and ground state.", "The gap in r²SCAN is typically 20 to 30% too narrow, by our tests."], "caution": "Some of these results are doubtful; see the notes after them.", "values": {"surface_energy_J_per_m2": 0.85, "ionisation_energy_eV": 9.0, "electron_affinity_eV": 6.02, "ionisation_energy_hse06_eV": 9.89, "electron_affinity_hse06_eV": 5.84, "gap_at_face_eV": 1.63, "filled_surface_states_above_valence_top_eV": 1.35, "tensile_surface_stress_averaged_over_directions_N_per_m": 1.6, "outer_atoms_move_out_from_slab_middle_A": {"O": {"least": -0.25, "greatest": 0.18}}}, "structure": {"cell": {"a": 13.336, "b": 10.656, "c": 12.419, "beta": 96.1}, "sites": [["Ca", "4i", 0.2247, 0, 0.6363], ["Nb", "4g", 0, 0.2449, 0], ["Nb", "4i", 0.2862, 0, 0.3215], ["P", "4i", 0.1402, 0, 0.9091], ["P", "4i", 0.3431, 0, 0.0428], ["P", "8j", 0.0602, 0.2632, 0.6027], ["P", "8j", 0.1101, 0.2399, 0.2674], ["O", "4h", 0, 0.3302, 0.5], ["O", "4i", 0.1265, 0, 0.7897], ["O", "4i", 0.2593, 0, 0.9424], ["O", "4i", 0.2774, 0, 0.4589], ["O", "4i", 0.2971, 0, 0.1459], ["O", "8j", 0.0237, 0.1946, 0.3381], ["O", "8j", 0.0571, 0.2394, 0.1498], ["O", "8j", 0.0946, 0.3817, 0.9726], ["O", "8j", 0.0987, 0.116, 0.9647], ["O", "8j", 0.1018, 0.3692, 0.6756], ["O", "8j", 0.1308, 0.1688, 0.5689], ["O", "8j", 0.1506, 0.3639, 0.3005], ["O", "8j", 0.1845, 0.1317, 0.2778]], "relaxed_in": "r²SCAN", "starting_structure": "a measured one from the Crystallography Open Database", "slab": {"atoms": 180, "thickness_A": 21.3, "surface_cell": {"a": 8.54, "b": 14.47, "gamma": 86.6}}}, "ground_state": {"method": "r²SCAN", "program": "dft", "energy_above_hull_meV_per_atom": 0, "magnetic_order": "none"}, "notes_on_the_results": {"notes": ["Relaxing moves O atoms by up to 2.8 Å, so the values are of a face that has rearranged, and may no longer end as it was cut.", "The face's states suggest that broken P–O bonds are left dangling, and a face that rebonds can have a far lower energy and other band edges."]}, "run_times": {"this_property": ["The learned potential PET-OMat, first guess at the structure, which DFT may not use (60 atoms): 22 s on 4 vCPUs (AMD EPYC).", "The learned potential PET-OMat, screening and relaxations of candidate slabs, 4 runs: from 8.8 min (at most 128 atoms, 1 face) to 46 min (at most 128 atoms, 9 faces) on 16 vCPUs (AMD EPYC), summing to 89 min.", "r²SCAN relaxation in a fixed cell, 5 runs (4 k-points, cell with vacuum): from 54 s (60 atoms, 17 steps) to 2.4 min (180 atoms, 8 steps) on 16 vCPUs (AMD EPYC), summing to 8.8 min.", "r²SCAN single point (120 atoms, 6 k-points, cell with vacuum): 4 s on one H100 GPU.", "r²SCAN single point (60 atoms, 18 k-points): 38 s on 4 vCPUs (Intel Xeon 6975P-C).", "r²SCAN single point, 12 runs: from 14 s (60 atoms, 18 k-points) to 5.2 min (120 atoms, 49 k-points, cell with vacuum) on 16 vCPUs (AMD EPYC), summing to 15 min.", "r²SCAN single point with band energies, 4 runs: from 10 s (60 atoms, 8 k-points, bands at 1 k-point) to 4.4 min (180 atoms, 6 k-points, bands at 17 k-points, cell with vacuum) on 16 vCPUs (AMD EPYC), summing to 8.4 min.", "HSE06 single point with band energies (60 atoms, 12 k-points, bands at 1 k-point): 38 s on 32 vCPUs (AMD EPYC).", "HSE06 single point, 2 runs (120 atoms, 2 k-points, cell with vacuum): 2.0 to 2.8 min each on 16 vCPUs (AMD EPYC).", "Together these used 34 vCPU-hours and 4 s of an H100.", "These runs were for 4 cuts of its faces together."]}}